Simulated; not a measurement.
{"formula": "Li5RhO4", "space_group": "P2/m", "property": "electric field gradients and quadrupole couplings", "method": {"name": "r²SCAN", "program": "dft", "known_error": "In our tests on 74 crystals, 83 quadrupole couplings of various elements lay typically 10% from the measured ones, and within 25% four times in five, though small ones can be far off."}, "notes": ["The gradients are for atoms at rest. Vzz is the tensor's principal value of largest size. A coupling is the size of eQVzz/h, for the isotope's tabulated quadrupole moment Q (Stone, IAEA, INDC(NDS)-0833, 2021). A site's number counts its element's sites in the structure's order.", "The remaining notes are on the crystal's structure and ground state.", "In our tests on compounds of Rh, Ir, Pd, Pt or Au with oxygen or a halogen, the gap in r²SCAN was typically 30 to 50% narrower than HSE06's, which may itself be too wide."], "caution": "Some of these results are doubtful; see the notes after them.", "values": {"sites": {"Li1": {"Vzz_1e21_V_per_m2": 0.08, "asymmetry": 0.87, "Vzz_axis": "at 51° to its shortest bond (to O)", "isotope": "7Li", "quadrupole_coupling_size_MHz": 0.077, "highest_NQR_line_MHz": 0.043}, "Li2": {"Vzz_1e21_V_per_m2": 0.194, "asymmetry": 0.81, "Vzz_axis": "at 81° to its shortest bond (to O)", "isotope": "7Li", "quadrupole_coupling_size_MHz": 0.187, "highest_NQR_line_MHz": 0.103}, "Li3": {"Vzz_1e21_V_per_m2": -0.142, "asymmetry": 0.0, "Vzz_axis": "at 18° to its shortest bond (to O)", "isotope": "7Li", "quadrupole_coupling_size_MHz": 0.138, "highest_NQR_line_MHz": 0.069}, "Rh": {"Vzz_1e21_V_per_m2": -7.77, "asymmetry": 0.08}, "O1": {"Vzz_1e21_V_per_m2": -9.46, "asymmetry": 0.37, "isotope": "17O", "quadrupole_coupling_size_MHz": 5.85, "highest_NQR_line_MHz": 1.71}, "O2": {"Vzz_1e21_V_per_m2": 9.07, "asymmetry": 0.1, "isotope": "17O", "quadrupole_coupling_size_MHz": 5.62, "highest_NQR_line_MHz": 1.68}}}, "structure": {"cell": {"a": 4.956, "b": 3.153, "c": 5.341, "beta": 90.69}, "sites": [["Li", "1a", 0, 0, 0], ["Li", "2m", 0.3659, 0, 0.6766], ["Li", "2n", 0.3403, 0.5, 0.1562], ["Rh", "1f", 0, 0.5, 0.5], ["O", "2m", 0.2215, 0, 0.343], ["O", "2n", 0.2525, 0.5, 0.8205]], "relaxed_in": "r²SCAN", "starting_structure": "a calculated one from the Open Quantum Materials Database"}, "ground_state": {"method": "r²SCAN", "program": "dft", "energy_above_hull_meV_per_atom": 12, "magnetic_order": "none"}, "notes_on_the_results": {"notes": ["Where the asymmetry is near 1, Vzz's sign and axis say little."]}, "run_times": {"this_property": ["r²SCAN single point with electric field gradients (10 atoms, 450 k-points): 8 s on 4 vCPUs (Intel Xeon)."]}}